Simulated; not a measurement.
{"formula": "CaYPd5Si2", "space_group": "P4/mmm", "property": "electric field gradients and quadrupole couplings", "method": {"name": "r²SCAN", "program": "our DFT code", "known_error": "In our tests on 74 crystals, 83 quadrupole couplings of various elements lay typically 10% from the measured ones, and within 25% four times in five, though small ones can be far off."}, "notes": ["The gradients are for atoms at rest. Vzz is the tensor's principal value of largest size. A coupling is the size of eQVzz/h, for the isotope's tabulated quadrupole moment Q (Stone, IAEA, INDC(NDS)-0833, 2021). A site's number counts its element's sites in the structure's order."], "caution": "Some of these results are doubtful; see the notes after them.", "structure": {"cell": {"a": 4.166, "c": 8.861}, "sites": [["Ca", "1a", 0, 0, 0], ["Y", "1b", 0, 0, 0.5], ["Pd", "1c", 0.5, 0.5, 0], ["Pd", "4i", 0, 0.5, 0.2348], ["Si", "2h", 0.5, 0.5, 0.366]], "relaxed_in": "r²SCAN", "starting_structure": "a calculated one from the Alexandria database"}, "values": {"sites": {"Ca": {"Vzz_1e21_V_per_m2": 0.43, "asymmetry": 0.0, "Vzz_axis": "along c", "isotope": "43Ca", "quadrupole_coupling_size_MHz": 0.424, "highest_NQR_line_MHz": 0.091}, "Y": {"Vzz_1e21_V_per_m2": -3.9, "asymmetry": 0.0}, "Pd1": {"Vzz_1e21_V_per_m2": -5.64, "asymmetry": 0.0, "isotope": "105Pd", "quadrupole_coupling_size_MHz": 90.0, "highest_NQR_line_MHz": 27.0}, "Pd2": {"Vzz_1e21_V_per_m2": -3.16, "asymmetry": 0.93, "isotope": "105Pd", "quadrupole_coupling_size_MHz": 50.4, "highest_NQR_line_MHz": 13.5}, "Si": {"Vzz_1e21_V_per_m2": 1.0, "asymmetry": 0.0}}}, "ground_state": {"method": "r²SCAN", "program": "our DFT code", "energy_above_hull_meV_per_atom": 43, "magnetic_order": "none"}, "notes_on_the_results": {"notes": ["The gradient at Pd1 and Pd2 is what is left of large parts that cancel. In our repeats of gradients over 0.3 × 10²¹ V/m² that passed our other checks, our DFT code's and VASP's sizes differed by over a quarter at 3 of 36 sites of Pd and 12 of 55 of Pt.", "At Y, Pd1, Pd2 and Si, a coarser mesh of k-points may change the gradient by up to a quarter, or by 0.04 × 10²¹ V/m² where it is small.", "Where the asymmetry is near 1, Vzz's sign and axis say little."]}, "run_times": {"this_property": ["Our DFT code, r²SCAN single point with electric field gradients (9 atoms, 2,560 k-points): 14 s on 16 vCPUs (AMD EPYC).", "Our DFT code, r²SCAN single point with electric field gradients (9 atoms, 1,210 k-points): 21 s on 4 vCPUs (AMD EPYC).", "Together these used 5.1 vCPU-minutes."]}}